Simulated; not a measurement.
{"formula": "BiCdO2Br", "space_group": "P2_1/m", "property": "orbital make-up of the electronic states", "method": {"name": "r²SCAN+rVV10, with Löwdin's projections of the states", "program": "our DFT code", "known_error": "In our tests on 61 crystals, our DFT code and VASP agreed within 0.05 eV on a centre and 1 point on a share nine times in ten, but another choice of orbitals often changes a share by 10 to 60% of itself, and typically moves a centre by 0.1 eV, or by 0.3 for an early metal's d and 0.7 for a metal's p."}, "notes": ["Our DFT code projects the states on free atoms' orbitals, made orthogonal by Löwdin's method, and our own script averages over energy, so counts and shares are approximate.", "A shell's centre is the mean energy of the middle 80% of its filled states, over all its element's atoms, and its marks are the means around their 10% and 90% points. Its count includes its share of the bonds, so a formally empty shell has one too.", "What a shell has below the lowest energy that is counted, as in the 2s bands of N, O and F, is left out, so its count can be short.", "In our tests against measurement (in arXiv:1505.05245 and arXiv:2007.11150), r²SCAN put the d states of Zn and Cd 1.6 to 3.2 eV too high.", "Energies are from the valence-band top, and states are counted down to −12 eV, or −17 for Bi 6s and Cd 4d. A shell may have gaps between its marks, so its centre is a mean and needn't be a level. Weight in a distant band can pull a mark far out, and the centre too.", "The shares of the highest filled and the lowest empty state are means over any states that are degenerate with them. Those within 0.3 eV can differ, since a flatter band nearby can outweigh that state.", "These states are calculated without spin–orbit coupling, which would split Bi 6p and Br 4p.", "The remaining notes are on the crystal's structure and ground state.", "Without spin–orbit coupling, a wide gap in r²SCAN+rVV10 of an oxide of Bi is typically within about 10% of the measured edge of absorption.", "With spin–orbit coupling a gap in r²SCAN+rVV10 is usually too narrow, so it needn't be nearer the real one than the gap without."], "caution": "Some of these results are doubtful; see the notes after them.", "values": {"filled_shells": {"Bi 6s": {"electrons_per_atom": 1.7, "centre_eV": -8.16, "lower_mark_eV": -9.9, "upper_mark_eV": -1.0}, "Bi 6p": {"electrons_per_atom": 1.5, "centre_eV": -3.17, "lower_mark_eV": -5.0, "upper_mark_eV": -1.0}, "Cd 4d": {"electrons_per_atom": 9.9, "centre_eV": -6.79, "lower_mark_eV": -7.1, "upper_mark_eV": -5.7}, "O 2p": {"electrons_per_atom": 5.1, "centre_eV": -2.35, "lower_mark_eV": -5.7, "upper_mark_eV": -0.7}, "Br 4p": {"electrons_per_atom": 5.6, "centre_eV": -1.82, "lower_mark_eV": -3.7, "upper_mark_eV": -0.6}}, "shares_within_0.3_eV_of_the_valence_band_top_percent": {"O 2p": 42, "Br 4p": 36, "Bi 6s": 13, "Bi 6p": 6, "Cd 4d": 1, "the rest": 2}, "shares_within_0.3_eV_of_the_conduction_band_bottom_percent": {"Bi 6p": 23, "O 2p": 16, "Br 4p": 4, "Bi 6s": 1, "the rest": 56}, "shares_of_the_highest_filled_state_percent": {"O 2p": 42, "Br 4p": 36, "Bi 6s": 14, "Bi 6p": 5, "Cd 4d": 1, "the rest": 2}, "shares_of_the_lowest_empty_state_percent": {"Bi 6p": 24, "O 2p": 18, "Bi 6s": 2, "Br 4p": 1, "the rest": 55}}, "structure": {"cell": {"a": 6.345, "b": 4.146, "c": 7.653, "beta": 101.57}, "sites": [["Bi", "2e", 0.1817, 0.25, 0.4047], ["Cd", "2e", 0.153, 0.25, 0.9067], ["O", "2e", 0.9609, 0.25, 0.5948], ["O", "2e", 0.9876, 0.25, 0.1448], ["Br", "2e", 0.5383, 0.25, 0.8089]], "relaxed_in": "r²SCAN+rVV10", "starting_structure": "a calculated one from the Open Quantum Materials Database"}, "ground_state": {"method": "r²SCAN+rVV10", "program": "our DFT code", "energy_above_hull_meV_per_atom": 0, "magnetic_order": "none"}, "notes_on_the_results": {"notes": ["The rest of the states lies in shells that aren't named, such as most elements' outer s, or in no orbital, as between the atoms. At the conduction-band bottom it is so large that the named shells are a poor description. Most metals' empty p shells aren't projected on, so their neighbours' counts and shares take in part of that weight.", "The remaining notes are on the crystal's structure and ground state.", "An estimate puts this formula's other structure higher. It rests on a stored DFT result in our DFT code's r²SCAN, shifted by a fit to the scale of our DFT code's r²SCAN+rVV10. Only the shift depends on a structure that a learned potential relaxed."]}, "run_times": {"this_property": ["Our DFT code, r²SCAN+rVV10 single point with density of states (10 atoms, 96 k-points, 1,008-point k-mesh for the density of states): 38 s on 16 vCPUs (Intel Xeon)."]}}